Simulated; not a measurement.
{"what": "Modifying a surface, as before an etch: added HBr, on a rearranged form of bare β-Ga₂O₃(010)", "coverage": "1 HBr molecule in the cell, which is 0.7 per nm², or 1/2 for each (1×1) cell of the unreconstructed face", "series": "The coverage changes, through 1, 4, 7, 10 and 14 in the cell.", "method": "Plane-wave PAW DFT in our DFT code, with a smooth cutoff centred on 570 eV, a Γ-centred 2×2 mesh, a dipole correction, and Gaussian smearing of 0.02 eV, extrapolated to zero. Slabs and gases were relaxed in r²SCAN+rVV10. RPBE, rev-vdW-DF2 and HSE06 are single points on the r²SCAN+rVV10 structures and lattice, and of those only rev-vdW-DF2 has dispersion. The cell keeps the untreated lattice, so a modified layer can be strained. Energies have no zero-point, thermal or spin–orbit terms, and none is a barrier. Each slab's energy had a search for lower electronic states, spin-polarised ones included (a lighter one in HSE06). Each gas is the lowest of a few shapes, in each functional's own lowest spin, which needn't be the measured ground state.", "starting_surface": "Ga₄₈O₇₂, over 137.4 Å². The slab was cut from the bulk crystal, with 6 planes, of which the lowest 2 are held. Its back is bare and relaxed. All that, and any count in its name, describes the surface as it was first made. A further search with nothing added, on learned potentials and then in DFT, found a rearranged form, which is the start here. Its energy against the first, in eV a cell, is -1.19 in r²SCAN+rVV10, -2.11 in RPBE and -1.30 in rev-vdW-DF2. Back bonds broken: 10 Ga–O. New ones: 14 Ga–O. Atoms other than H, N, O, S and halogens that lie over 1.2 Å from the first places that they best match: 4 Ga (up to 4.7 Å). Its top, from which heights count, lies 1.4 Å above the first form's. A real surface needn't have this form.", "search": "Basin hopping with short anneals, on the learned potentials PET-MAD-XS and PET-MAD-S (1.6), which have no spin, tried 4,587 structures, with the added atoms on the surface, in its bonds and beneath it. The lowest from a search that began on the surface as it was first made was a start and a candidate too. The lowest structures with other added elements were also tried here, first on a learned potential. The surface's own atoms could move, but none was added or lost. A structure didn't count if a molecule had come off (but for a hydride that hydrogen bonds hold), if two like added atoms had bonded, if one lay among the held atoms, or if it stood over 6 Å above the starting top. DFT calculated 16 of them and relaxed 10, with PET-MAD-S choosing the optimiser's steps. The lowest in this cell needn't be the real surface's form, nor one that it can reach.", "known_errors": "This surface's values haven't been checked against measurements. On elemental metals, r²SCAN+rVV10 overbound 14 measured adatoms by a mean 12% of their bonds (0.41 eV), and RPBE erred by 5%. Against nine measured enthalpies of reactions among main-group gases, the bare electronic energies were off by a mean 2% (0.16 eV) in r²SCAN+rVV10, 8% in RPBE, 5% in rev-vdW-DF2 and 2% in HSE06. Against four of tungsten's fluorides, which also lack spin–orbit coupling, r²SCAN+rVV10 overbound by a mean 7% (0.9 eV). Removal energies haven't been checked against measurements, and aren't etch rates. They can jump by several eV between coverages, with how well the hole heals. Of about 1,600 whose remaining atoms another calculation also reached, a fifth were over 10% lower with the rest in its lowest known form. RPBE's removal energies can be far below the others'. In one test each on Si, TiN and HfO₂, relaxing the slabs in RPBE at its own volume raised them by 1, 5 and 19% (up to 0.65 eV), which closed under a fifth of that difference. A second search, twice as hard and from another seed, ended over 0.05 eV a cell above or below the first in 3 of 78 plain overlayers, and in 33 of 76 rebuilt layers. Those 33 differed by a median 3% of the mean reaction energy (0.04 eV), and four by over 10%. On the same structures and one k-point, VASP differed from our DFT code by a mean 0.7% in both 173 reaction energies (0.01 eV) and 100 removal energies (0.03 eV).", "lowest_structure_in_r²SCAN+rVV10": "The added atoms lie on the surface, and break none of its back bonds. Still whole: 0 of the 1 HBr.", "reaction_energies_eV (negative is downhill)": [{"reaction": "HBr(g) → HBr(surface, split or whole)", "mean_from_the_starting_surface": {"r²SCAN+rVV10": -2.57, "RPBE": -1.8, "rev-vdW-DF2": -2.23, "HSE06": -2.35}, "methods_on_its_sign": "they agree"}], "the_modified_layer": {"about": "All in r²SCAN+rVV10, as means over each group. For the surface's own atoms, two numbers are the values before and after the modification. Bonds are judged by distance. A back bond joins two of the starting surface's atoms, other than H and terminal groups, and counts as broken once it's 25% longer or another atom has gone into it. ICOHP (more negative for a stronger covalent bond, and not a bond energy) and the bond order ICOBI come from our DFT code's own, still provisional projection, and compare only between bonds of the same elements. Bader's charges are left out where their basins are in doubt. Löwdin's depend on the projection, and show only trends.", "added_atoms": [{"atoms": "1 Br, bonded to 1 Ga", "height_over_those_Å": 2.07, "Bader_charge_e": -0.55, "Löwdin_charge_e": -0.24, "Br–Ga": {"length_Å": 2.333, "ICOHP_eV": -6.34, "ICOBI": 0.89}}, {"atoms": "1 H, bonded to 1 O", "height_over_those_Å": 0.53, "Bader_charge_e": 0.63, "Löwdin_charge_e": 0.43, "H–O": {"length_Å": 0.964, "ICOHP_eV": -9.2, "ICOBI": 0.78}}], "lowest_and_highest_added_atom_over_the_starting_top_Å": [0.54, 0.57], "mean_distance_to_the_nearest_like_added_atom_Å": {"Br": 11.59, "H": 11.59}, "the_surface's_atoms": [{"atoms": "1 Ga, bonded to 1 Br of the added atoms", "rise_Å": 0.24, "Bader_charge_e": [1.93, 1.86], "change_of_Löwdin_charge_e": -0.21, "back_bonds_an_atom": {"before": 4.0, "kept": 4.0}, "kept_back_bonds": {"to": "O", "length_Å": [1.877, 1.988], "ICOHP_eV": [-5.59, -4.31], "ICOBI": [0.619, 0.46]}}, {"atoms": "1 O, bonded to 1 H of the added atoms", "rise_Å": 0.04, "Bader_charge_e": [-1.21, -1.27], "change_of_Löwdin_charge_e": 0.07, "back_bonds_an_atom": {"before": 2.0, "kept": 2.0}, "kept_back_bonds": {"to": "Ga", "length_Å": [1.825, 1.937], "ICOHP_eV": [-6.9, -4.92], "ICOBI": [0.806, 0.52]}}], "broken_back_bonds_in_the_cell": 0}, "levels_eV": {"about": "The edges are the highest filled and lowest empty levels on the mesh, from the vacuum over the top face. The whole slab's are often states of its untreated back, so the upper half's take only levels with a third or more of their weight above about the starting slab's middle, and can jump by 1 eV or more as a level crosses that share. They are a thin slab's, which may be surface states, and aren't the bulk's ionisation energy or electron affinity.", "edges": {"r²SCAN+rVV10": {"before": {"whole_slab": [-7.34, -5.38], "upper_half": [-7.34, -4.66]}, "after": {"whole_slab": [-7.09, -5.08], "upper_half": [-7.09, -4.47]}}, "HSE06": {"before": {"whole_slab": [-8.12, -5.04], "upper_half": [-8.12, -4.31]}, "after": {"whole_slab": [-7.79, -4.73], "upper_half": [-7.79, -4.12]}}}, "rise_of_the_vacuum_level_over_the_held_atoms'_potential": {"r²SCAN+rVV10": -0.29, "RPBE": -0.27, "rev-vdW-DF2": -0.29, "HSE06": -0.29}}, "other_structures": {"others_that_r²SCAN+rVV10_relaxed_to_within_0.01_to_0.2_eV_a_cell": 1, "some_with_other_sites_or_bonds (which needn't be the next lowest)": [{"r²SCAN+rVV10_energy_above_this_one_eV_a_cell": 0.12, "added_atoms": "1 Br bonded to 2 Ga; 1 H bonded to 1 O. Broken bonds of the surface's own: 2."}]}, "structure": {"about": "Relaxed in r²SCAN+rVV10, in Cartesian Å, and without its 80 deepest atoms.", "cell": [[11.595, 0.0, 0.0], [-2.913, 11.854, 0.0], [0.0, 0.0, 27.0]], "added": ["H 4.31 8.32 11.73", "Br 4.61 11.49 11.69"], "others": ["O 4.74 7.64 11.20", "O 4.03 4.08 11.15", "O 9.90 4.17 11.15", "O -1.18 7.73 11.15", "Ga 10.13 5.95 10.84", "Ga 4.33 5.82 10.80", "O 2.85 5.86 9.68", "O 5.79 6.07 9.66", "Ga 8.93 3.77 9.65", "O 2.52 1.81 9.65", "O 0.36 10.04 9.65", "Ga 3.07 3.74 9.63", "Ga -0.23 8.06 9.63", "O 8.65 5.82 9.63", "O 0.02 6.07 9.63", "Ga 5.64 11.80 9.62", "O 6.21 9.84 9.60", "O 8.37 1.94 9.57", "Ga 5.68 8.03 9.52", "Ga -0.02 11.84 9.38", "O 1.56 3.79 8.30", "Ga 0.02 4.89 8.30", "O 10.03 0.00 8.29", "Ga 2.84 6.98 8.28", "Ga 5.84 4.89 8.27", "O 1.32 8.07 8.27", "Ga 8.68 6.96 8.26", "O 4.34 11.84 8.21", "O -1.47 11.82 8.19", "O 7.36 3.85 8.18", "O 4.33 0.03 8.17", "O 4.26 3.89 8.13", "O 4.40 7.98 8.11", "O 7.12 7.98 8.11", "O 10.08 3.87 8.09", "O -1.39 8.02 8.09", "Ga 1.43 1.89 8.06", "Ga 7.28 1.91 8.05", "Ga 1.44 9.97 8.05", "Ga 7.22 9.97 8.04"]}, "run_times": ["r²SCAN+rVV10 relaxation of the starting surface in our DFT code, with other functionals' single points, 2 runs (120 atoms): 892 to 924 s each on 16 vCPUs (AMD EPYC, Intel Xeon 6975P-C).", "r²SCAN+rVV10 relaxations of a gas in our DFT code, with other functionals' single points (2 atoms): 320 s on 8 vCPUs (AMD EPYC).", "relaxations with the treatment undone, on the learned potential PET-MAD-S (1.6): 24 s on 16 vCPUs (AMD EPYC 9755).", "HSE06 single points in our DFT code, from r²SCAN+rVV10's states, 2 runs (120 to 122 atoms): 1,233 to 2,570 s each on 32 vCPUs (Intel Xeon).", "basin hopping on the learned potentials PET-MAD-XS and PET-MAD-S (1.6), 2 runs (122 atoms): 1,058 to 1,526 s each on 16 vCPUs (AMD EPYC, Intel Xeon).", "r²SCAN+rVV10 relaxations of a coverage's candidates in our DFT code, with other functionals' single points (122 atoms): 4,015 s on 16 vCPUs (AMD EPYC).", "relaxations with a learned potential, and not DFT (122 atoms): 2 s on one shared H100.", "a look for atoms to remove, on the learned potential PET-MAD-S (1.6): 2 s on 16 vCPUs (AMD EPYC)."]}